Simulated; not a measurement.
{"formula": "La4MgGa", "space_group": "Pm", "property": "plasma frequency and Fermi velocity", "method": {"name": "r²SCAN", "program": "The DFT code and BoltzTraP2 26.3.1", "known_error": "In our tests on 28 metals, its plasma frequencies missed the measured ones by 13% in the median and were mostly too high, most of all in the magnets Fe and FeSn, at 1.7 and 2.6 times the measured."}, "notes": ["BoltzTraP2 interpolated the bands from 2466 irreducible k-points. The sums over the Fermi surface are at 300 K, without spin–orbit coupling. The plasma frequency is Drude's, unscreened. All electrons are taken to have one mean free path λ, which isn't calculated. Correlations that make electrons heavier are left out.", "These are the figures of the magnetic order that is given, and can change much with that order."], "caution": "The crystal's structure or ground state is in some doubt; see the notes after the results.", "structure": {"cell": {"a": 3.768, "b": 5.506, "c": 8.887, "beta": 99.46}, "sites": [["La", "1a", 0, 0, 0], ["La", "1a", 0.3212, 0, 0.691], ["La", "1b", 0.1764, 0.5, 0.2253], ["La", "1b", 0.906, 0.5, 0.6159], ["Mg", "1a", 0.6873, 0, 0.359], ["Ga", "1b", 0.5207, 0.5, 0.9158]], "relaxed_in": "r²SCAN", "starting_structure": "a calculated one from the Alexandria database"}, "values": {"plasma_frequency_eV": 2.52, "rms_fermi_velocity_1e5_m_per_s": 2.89, "resistivity_times_mean_free_path_1e-16_ohm_m2": 24.7, "lowest_plasma_frequency_eV": 2.04, "highest_plasma_frequency_eV": 2.98, "resistivity_times_mean_free_path_along_best_axis_1e-16_ohm_m2": 18.2, "resistivity_times_mean_free_path_along_worst_axis_1e-16_ohm_m2": 33.8, "spin_polarisation_of_current_percent": 0}, "ground_state": {"method": "r²SCAN", "program": "dft", "energy_above_hull_meV_per_atom": 84, "magnetic_order": "ferromagnetic", "kind_of_order_is_decided_in_this_method": false}, "notes_on_the_results": {"notes": ["The plasma frequency is 2.98 eV at 6° from the normal to the bc plane, 2.44 at 6° from c and 2.04 along b, with a root mean square of 2.52.", "The resistivity times λ is 18.2 × 10⁻¹⁶ Ω m² at 3° from the normal to the bc plane, 27.2 at 3° from c and 33.8 along b, with a harmonic mean of 24.7.", "The mean plasma frequency is 1.79 eV for the majority spin and 1.78 eV for the minority spin, which add in squares. In these sums the two spins have 0.45 and 0.43 states per eV and atom, with root-mean-square velocities of 2.86 and 2.93 × 10⁵ m/s. With one relaxation time, the current's spin polarisation is 0%.", "The remaining notes are on the crystal's structure and ground state.", "Started from a learned potential's guess instead, DFT relaxes the crystal into another form, with space group Amm2 and 32.04 Å³ per atom, which is 31 meV per atom lower, and which the energy above the hull doesn't count.", "The magnetic order is undecided, since a rougher run with opposed spins, which are slight within the atomic spheres, ended near or below parallel spins and wasn't followed up. DFT often gives a metal weak moments that the real one lacks, so this one's may not be real."]}, "run_times": {"this_property": ["r²SCAN single point with band energies, 8 runs (6 atoms, 528 k-points, spin-polarised): from 55 s (bands at 119 k-points) to 96 s (bands at 1,233 k-points) on 16 vCPUs (AMD EPYC), summing to 9.3 min.", "BoltzTraP2, band interpolation and Boltzmann transport, 4 runs (6 atoms): from 6 s (10 bands, 119 irreducible k-points) to 31 s (11 bands, 2,466 irreducible k-points) on 4 vCPUs (Intel Xeon), summing to 49 s.", "Together these used 2.5 vCPU-hours."]}}